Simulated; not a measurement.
{"formula": "C24H20AlCl4P", "space_group": "I-4", "property": "Bader charges", "method": {"name": "r²SCAN+rVV10, with Bader's analysis of the density", "program": "our DFT code", "known_error": "In our tests on over 100 crystals, our DFT code's and VASP's mean charges of an element differed by 0.01 e in the median, and by about 0.3 e at most, in perchlorates, where our DFT code's match a calculation with all the electrons."}, "notes": ["Sites are numbered by element in the order of the structure's list, and are given only where an element's atoms differ by 0.05 e or more.", "A Bader charge is not an oxidation state: in a salt it's usually smaller, and in an alloy it also counts how the atoms share the space.", "Our own script averages the atoms' charges, and gives any maximum of the density on a bond between two like atoms of a non-metal or metalloid to those atoms.", "The remaining notes are on the crystal's structure and ground state.", "In a crystal of molecules, the gap in r²SCAN+rVV10 was typically 35 to 45% narrower than by G₀W₀ in our tests."], "structure": {"cell": {"a": 12.92, "c": 6.774}, "sites": [["Al", "2a", 0, 0, 0], ["C", "8g", 0.0057, 0.273, 0.659], ["C", "8g", 0.0253, 0.6465, 0.5376], ["C", "8g", 0.0457, 0.3977, 0.4057], ["C", "8g", 0.1077, 0.238, 0.6527], ["C", "8g", 0.1364, 0.6481, 0.0985], ["C", "8g", 0.1788, 0.2839, 0.5265], ["P", "2c", 0, 0.5, 0.25], ["H", "8g", 0.0493, 0.7631, 0.7578], ["H", "8g", 0.1042, 0.6179, 0.5452], ["H", "8g", 0.1, 0.7039, 0.1956], ["H", "8g", 0.1307, 0.174, 0.7464], ["H", "8g", 0.2416, 0.7587, 0.9749], ["Cl", "8g", 0.0406, 0.1323, 0.1753]], "relaxed_in": "r²SCAN+rVV10", "starting_structure": "a measured one from the Crystallography Open Database"}, "values": {"mean_charges_e": {"Al": 2.46, "C": -0.14, "P": 2.82, "H": 0.08, "Cl": -0.83}, "charges_of_unlike_sites_e": {"C1": -0.01, "C2": -0.04, "C3": -0.74, "C4": -0.03, "C5": -0.02, "C6": -0.02}, "mean_basin_volumes_Å3": {"Al": 4.5, "C": 11.7, "P": 6.2, "H": 6.3, "Cl": 34.8}}, "ground_state": {"method": "r²SCAN+rVV10", "program": "our DFT code", "energy_above_hull_meV_per_atom": 134, "magnetic_order": "none"}, "run_times": {"this_property": ["Our DFT code, r²SCAN+rVV10 single point with Bader charges (50 atoms, 81 k-points): 27 s on 16 vCPUs (AMD EPYC)."]}}